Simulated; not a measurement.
{"formula": "HfZrPd2Cu2Ga2", "space_group": "P-4m2", "property": "electric field gradients and quadrupole couplings", "method": {"name": "r²SCAN", "program": "our DFT code", "known_error": "In our tests on 74 crystals, 83 quadrupole couplings of various elements lay typically 10% from the measured ones, and within 25% four times in five, though small ones can be far off."}, "notes": ["The gradients are for atoms at rest. Vzz is the tensor's principal value of largest size. A coupling is the size of eQVzz/h, for the isotope's tabulated quadrupole moment Q (Stone, IAEA, INDC(NDS)-0833, 2021). A site's number counts its element's sites in the structure's order.", "Spin–orbit coupling is left out, which can move the gradients at and beside Hf. In our tests it moved some heavy elements' by next to nothing, and Bi's in Bi₂Se₃ by over half.", "The gradient at Pd is what is left of large parts that cancel. In our repeats of gradients over 0.3 × 10²¹ V/m² that passed our other checks, our DFT code's and VASP's sizes differed by over a quarter at 3 of 36 sites of Pd and 12 of 55 of Pt."], "caution": "Some of these results are doubtful; see the notes after them.", "values": {"sites": {"Hf": {"Vzz_1e21_V_per_m2": 2.4, "asymmetry": 0.0, "isotope": "177Hf", "quadrupole_coupling_size_MHz": 195, "highest_NQR_line_MHz": 41.9}, "Zr": {"Vzz_1e21_V_per_m2": 0.04}, "Pd": {"Vzz_1e21_V_per_m2": -0.53, "asymmetry": 0.99, "isotope": "105Pd", "quadrupole_coupling_size_MHz": 8.46, "highest_NQR_line_MHz": 2.24}, "Cu": {"Vzz_1e21_V_per_m2": -0.47, "asymmetry": 0.57, "Vzz_axis": "at right angles to c", "isotope": "63Cu", "quadrupole_coupling_size_MHz": 2.49, "highest_NQR_line_MHz": 1.31}, "Ga1": {"Vzz_1e21_V_per_m2": -0.06, "asymmetry": 0.0, "isotope": "69Ga", "quadrupole_coupling_size_MHz": 0.254, "highest_NQR_line_MHz": 0.127}, "Ga2": {"Vzz_1e21_V_per_m2": 1.15, "asymmetry": 0.0, "isotope": "69Ga", "quadrupole_coupling_size_MHz": 4.75, "highest_NQR_line_MHz": 2.37}}}, "structure": {"cell": {"a": 4.429, "c": 6.344}, "sites": [["Hf", "1a", 0, 0, 0], ["Zr", "1c", 0.5, 0.5, 0.5], ["Pd", "2g", 0, 0.5, 0.2457], ["Cu", "2g", 0, 0.5, 0.7547], ["Ga", "1b", 0.5, 0.5, 0], ["Ga", "1d", 0, 0, 0.5]], "relaxed_in": "r²SCAN", "starting_structure": "a calculated one from the Open Quantum Materials Database"}, "ground_state": {"method": "r²SCAN", "program": "our DFT code", "energy_above_hull_meV_per_atom": 65, "magnetic_order": "none"}, "notes_on_the_results": {"notes": ["By Löwdin's projections, Cu's d orbitals hold 9.69 electrons, and dxy + dx²−y² − (dxz + dyz)/2 − dz² is −0.01, with z along the axis of Vzz. These counts move charge from anions to cations, so they compare only between sites with like neighbours, and to about 0.03 electron. A positive imbalance makes Vzz more positive, but uneven p orbitals, which aren't counted, often outweigh it.", "At Hf, Zr, Pd, Ga1 and Ga2, a coarser mesh of k-points may change the gradient by up to a quarter, or by 0.04 × 10²¹ V/m² where it is small.", "At Zr the asymmetry comes out as 0.00, and 91Zr's coupling and highest NQR line as 0.159 and 0.048 MHz. Only Vzz is given as a value, and it shows only that the gradient is near zero, since in a metal so small a one may be mostly the k-mesh's noise.", "Where the asymmetry is near 1, Vzz's sign and axis say little."]}, "run_times": {"this_property": ["Our DFT code, r²SCAN single point with electric field gradients (8 atoms, 3,042 k-points): 31 s on 16 vCPUs (AMD EPYC).", "Our DFT code, r²SCAN single point with electric field gradients (8 atoms, 1,372 k-points): 70 s on 4 vCPUs (AMD EPYC).", "Our DFT code, r²SCAN single point (8 atoms, 720 k-points): 52 s on 4 vCPUs (AMD EPYC).", "Together these used 16 vCPU-minutes."]}}